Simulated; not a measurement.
{"formula": "CsKCeF6", "space_group": "P-31c", "property": "effective masses", "method": {"name": "r²SCAN without spin–orbit coupling or phonons, as the bare bands' conductivity masses, averaged over each edge's carriers at 300 K", "program": "The DFT code and BoltzTraP2 26.3.1", "known_error": "Our tests don't cover masses that fail their checks, or that are from a gap under 0.1 eV."}, "notes": ["Carrier masses, by BoltzTraP2 on the DFT code's bands in r²SCAN without spin–orbit coupling, whose gap is 3.58 eV. They are averaged over the carriers in all of a band edge's valleys at 300 K, with one relaxation time. The figures in these notes are only a guide, and aren't given as values.", "Values are capped at 50 mₑ. A heavier mass is only rough, and the interpolation's noise can make it far too light.", "The remaining notes are on the crystal's structure and ground state.", "The gap of a halide in r²SCAN is typically 25 to 35% too narrow, by our tests."], "caution": "Some of these results are doubtful; see the notes after them.", "values": {"electron_mass_mₑ": null, "hole_mass_mₑ": null}, "structure": {"cell": {"a": 6.671, "c": 11.44}, "sites": [["Cs", "2b", 0, 0, 0], ["K", "2c", "1/3", "2/3", 0.25], ["Ce", "2d", "2/3", "1/3", 0.25], ["F", "12i", 0.053, 0.4011, 0.6475]], "relaxed_in": "r²SCAN", "starting_structure": "a calculated one from the Alexandria database"}, "ground_state": {"method": "r²SCAN", "program": "dft", "energy_above_hull_meV_per_atom": 56, "magnetic_order": "none"}, "notes_on_the_results": {"notes": ["Electrons, whose edge lies at M: over 95000 mₑ in all directions. Their band comes within 0.02 eV of that edge at Γ, where the gap counts as direct. Their density-of-states mass, with all bands and valleys, is 50.0 mₑ. Two bands meet at the edge, to within 5 meV.", "Holes, whose edge lies at Γ: 25.0 mₑ in the ab plane and 14.2 along c, with a harmonic mean of 19.9. Their density-of-states mass, with all bands and valleys, is 24.8 mₑ. Two bands meet at the edge, to within 5 meV.", "The interpolation failed our checks on a uniform k-mesh of 144 points, so these masses are from one of 1,008, with any finer points near the band edges.", "These masses aren't settled, since they fail our usual checks: the electrons' interpolated slopes are too far from the calculated ones."]}, "run_times": {"this_property": ["r²SCAN single point with band energies, 26 runs (18 atoms, 32 k-points): from 8 s (bands at 24 k-points) to 1.9 min (bands at 617 k-points) on 16 vCPUs, summing to 14 min.", "r²SCAN single point with band energies, 3 runs (18 atoms, 32 k-points): from 9 s (bands at 1 k-point) to 16 s (bands at 22 k-points) on 4 vCPUs (AMD EPYC), summing to 37 s.", "BoltzTraP2, band interpolation and Boltzmann transport, 2 runs (18 atoms, 20 bands): 7 s (95 irreducible k-points) and 64 s (590 irreducible k-points) on 4 vCPUs (AMD EPYC).", "BoltzTraP2, band interpolation and Boltzmann transport (18 atoms, 20 bands, 1,859 irreducible k-points): 4.4 min on 32 vCPUs (AMD EPYC).", "Together these used 6.1 vCPU-hours."]}}